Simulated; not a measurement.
{"formula": "YCrTiO6", "space_group": "Cc", "property": "a calculation that gave no result", "of": {"calculation": "magnetocrystalline anisotropy", "settings": {"functional": "r2SCAN", "self-consistent": false}}, "method": {"name": "magnetocrystalline anisotropy, for the crystal as relaxed in r²SCAN+U (U = 1 eV on Cr and 1.4 eV on Ti)", "program": "dft"}, "notes": ["The remaining notes are on the crystal's structure and ground state.", "r²SCAN+U can choose the wrong magnetic order, or give one to a crystal that really has none.", "With a U, an order of the d orbitals can distort a crystal far more than it really does."], "structure": {"cell": {"a": 5.006, "b": 8.667, "c": 9.716, "beta": 90.59}, "sites": [["Y", "4a", 0, 0.0046, 0], ["Cr", "4a", 0.0048, 0.3388, 0.2613], ["Ti", "4a", 0.0106, 0.326, 0.7272], ["O", "4a", 0.1518, 0.4982, 0.1383], ["O", "4a", 0.188, 0.1897, 0.1336], ["O", "4a", 0.2091, 0.1754, 0.6366], ["O", "4a", 0.3295, 0.3168, 0.354], ["O", "4a", 0.351, 0.3166, 0.8502], ["O", "4a", 0.386, 0.0101, 0.8541]], "relaxed_in": "r²SCAN+U (U = 1 eV on Cr and 1.4 eV on Ti)", "starting_structure": "a calculated one from the Open Quantum Materials Database"}, "ground_state": {"method": "r²SCAN+U", "program": "dft", "energy_above_hull_meV_per_atom": 106, "magnetic_order": "ferromagnetic"}, "notes_on_the_results": {"notes": ["The anisotropy is not settled, since second variation comes out unstable, and self-consistent runs alone aren't made for an order of so low a symmetry. The finest k-mesh has 75 points, with a smearing of 0.05 eV. An unstable response may be the method's fault, or the calculated collinear order may be no minimum.", "The remaining notes are on the crystal's structure and ground state.", "The crystal's relaxation began in space group P-31c with 18 atoms in the primitive cell, and didn't keep that symmetry.", "In our tests on oxides of tetravalent or pentavalent Cr, so narrow a gap in r²SCAN with a U was typically a quarter of HSE06's. So it may be several times too narrow, though the only one that we could set against measurement was too wide."]}, "run_times": {"this_calculation": ["r²SCAN single point with force-theorem magnetic anisotropy, stopped by an error, 3 runs (18 atoms, 75 k-points, spin-polarised): 46 to 74 s each on 16 vCPUs (AMD EPYC), summing to 3.0 min.", "r²SCAN single point (18 atoms, 75 k-points, spin-polarised): 28 s on 16 vCPUs (AMD EPYC).", "pymatgen, Ewald sums of magnetic dipoles: 1 s on 4 vCPUs (AMD EPYC).", "Together these used 55 vCPU-minutes."]}}